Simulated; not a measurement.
{"property": "hyperfine couplings of a paramagnetic defect, as ESR and ENDOR would see them", "host": "bixbyite In₂O₃", "formula": "In2O3", "defect": "Al on a site of In next to Mo on a site of In", "symbol": "Al_In–Mo_In", "charge": 2, "spin_S": "1/2", "lies_on": "site 1 of In's 2 kinds (6 O at a mean 2.18 Å in the crystal) and site 2 of In's 2 kinds (6 O at a mean 2.19 Å in the crystal)", "method": "Every coupling is calculated by DFT, and not measured, in the plane-wave PAW program VASP 6.6.1 (a patched build), with the tensors as in Szász, Hornos, Marsman and Gali (Phys. Rev. B 88, 075202). Each is under its method's name: the screened hybrid HSE06; DD-PBE0, an unscreened hybrid with a share of 1/ε∞ = 0.232 of exact exchange (with ε∞ from r²SCAN in our DFT code); the meta-GGA r²SCAN; or the GGA PBEsol. With less exact exchange a trapped carrier tends to spread further. The cell has 160 sites, on r²SCAN's lattice from our DFT code, with one mean-value k-point, a cutoff of 400 eV and the PAW files Al_GW, In_d, Mo_sv_GW and O. The starting structure and the spin came from an earlier search over sites, shapes and spins, in r²SCAN and HSE06 in our DFT code. HSE06 relaxed it at that spin, aiming at forces under 0.05 eV/Å. Each method was then made self-consistent at that one structure and spin, from HSE06's orbitals. To show the one k-point's error, which is probably smaller in the hybrids, PBEsol was also run on a 2×2×2 Monkhorst–Pack mesh. The contact term includes VASP's perturbative term for the core's polarisation at Mo and O, which VASP finds with a GGA's potential in every method. It leaves out the frozen core's polarisation at Al and In. The calculation is scalar-relativistic, with no spin–orbit coupling, and so has no g shift and no orbital term. It has no vibrations either. Nuclear spins, moments and abundances are from EasySpin's table, after Stone (IAEA INDC(NDS)-0658 and 0650).", "lab_check": "For transition-metal guests' own nuclei, the method missed its check against 28 measured couplings: HSE06's median error in a coupling's size was 39%, with 8 within 30%. DD-PBE0's was 39%, r²SCAN's 51% and PBEsol's 48%. Even the 16 d³ and d⁵ ions of V to Fe, which have little orbital moment, were all too small in size in HSE06, by 30 to 57%. The 5 d⁷ and d⁸ ions of Co, Ni and Cu, whose orbital term is left out, were all too large, by 15 to 216%. For nuclei other than transition-metal guests' own, the method passed its check against 73 measured couplings of 45 centres: HSE06's median error in a coupling's size was 7%, with 65 within 30%. DD-PBE0's was 7%, r²SCAN's 10% and PBEsol's 19%. HSE06's median error in 16 measured quadrupole couplings' sizes was 8%, and 58 of 71 centres had the point group of their source's model. Signs weren't checked, and many of the measured values were read from abstracts or from others' tables. Another 8 measured centres have no finished calculation.", "known_error": "In tests in HSE06 on a few centres, the largest coupling of the atom with the most spin changed by up to 7% in a cell twice as large (5 centres, in SiC, AlN, Si₃N₄ and HfO₂), by up to 3% with a higher cutoff and finer grids (9 centres), and by under 1% when relaxed further (10). In the first two of those tests, weaker couplings changed by up to 11% and 6%. All of those were at the Γ point. For five more centres in smaller cells of InGaZnO₄, In₂O₃ and ZnO, three of them at a mean-value point, the higher cutoff and finer grids changed none by over 4%. In narrower gaps the spin reaches further, and the errors are larger: for Se⁺ in Si, in PBEsol, 512 sites on a mesh changed the nearest Si's coupling by about 20%, and a weaker one by over a factor of two. Each PAW file was tested on a few small radicals or free ions, against all-electron X2C in PySCF in the same functional, with the coupling's operator by our own code. Each isotope below has VASP's error in a for the worst test with s-like spin, and for the worst with pure p or d spin, whose a comes from polarisation alone, where there was such a test. Those errors are percentages of the all-electron HSE06 value, and a positive one lies on the side away from zero. With p or d spin, much of r²SCAN's and PBEsol's difference from HSE06 in a is this error in the core's treatment, so b and the atoms' spins compare the functionals more fairly. The field gradients weren't tested in that way. Quadrupole couplings of B, Zn, Ga, Ge and In may be somewhat off. Searching 61 defects again, with three times the random moves, found a lower state at 7 of their 183 stable charges (4%).", "definitions": "Couplings are for H = S·A·I, with the state's whole spin S, and include the sign of the isotope's magnetic moment. The isotropic part a is the contact term. The axial part b is half of the dipolar principal value of largest size, so an axial tensor has a + 2b along its axis and a − b across it. At g = 2, 28.0 MHz splits a line by 1 mT. Vzz is the electric field gradient's principal value of largest size, and η is |Vxx − Vyy|/|Vzz|. In the methods other than HSE06, b and Vzz are from the principal values whose axes lie nearest to HSE06's. An atom's spin is the net spin, in electrons, of all the space that is nearer to it than to any other atom, so a vacancy's is shared among its neighbours. The parts by angular momentum are those within its PAW sphere, which misses much of a diffuse orbital and can take in some of a neighbour's. Places are in Å from the defect's middle. They and the axes are in the Cartesian frame of the primitive cell below. A small v is a vacancy.", "notes": ["In PBEsol on the mesh a level is partly filled, or a filled one lies above an empty one, so there the state isn't a gapped ground state at this spin.", "Spin lies in the d shell of Mo. Except in high-spin d⁵ and octahedral d³, the missing orbital term can change its couplings by up to a factor of three, or even their sign.", "The quadrupole coupling of Al may be somewhat too small, through its PAW file."], "structure_in_HSE06": {"in_words": "One Al lies on a 6-fold site of In, with 5 O at 1.83 to 1.97 Å. One Mo lies on a 6-fold site of In, with 6 O at 1.81 to 2.24 Å. Those two atoms are 3.53 Å apart.", "atoms_as_element_x_y_z_spin": ["Al 1.30 -1.19 0.11 0.00", "Mo -1.30 1.19 -0.11 0.82", "O -0.03 0.74 -1.32 -0.01", "O 2.07 -2.39 1.26 0.00", "O -2.62 0.58 1.12 0.00", "O -0.05 -2.17 -0.88 0.00", "O -2.37 2.57 -0.94 0.05", "O -0.29 2.54 0.86 0.05", "O 2.50 0.19 0.76 0.00", "O 2.49 -1.83 -1.31 0.00", "O -0.06 -0.20 1.13 0.02", "O -2.49 -0.06 -1.43 0.02"]}, "spin_on_all_atoms_by_element": {"HSE06": {"Al": 0.0, "In": 0.03, "Mo": 0.82, "O": 0.15}, "DD-PBE0": {"Al": 0.0, "In": 0.03, "Mo": 0.82, "O": 0.15}, "r²SCAN": {"Al": 0.0, "In": 0.04, "Mo": 0.81, "O": 0.15}, "PBEsol": {"Al": 0.0, "In": 0.1, "Mo": 0.65, "O": 0.25}, "PBEsol on the mesh": {"Al": 0.0, "In": 0.14, "Mo": 0.58, "O": 0.28}}, "isotopes": {"⁹⁵Mo": {"I": "5/2", "γ/2π_MHz/T": -2.788, "Q_barn": -0.022, "natural_abundance_percent": 15.92, "tests_on_radicals": {"with pure d spin": {"all_electron_a_in_HSE06_MHz": 182, "VASP's_error_percent": {"HSE06": -7, "r²SCAN": -14, "PBEsol": -7}}}}, "²⁷Al": {"I": "5/2", "γ/2π_MHz/T": 11.103, "Q_barn": 0.1466, "natural_abundance_percent": 100.0, "tests_on_radicals": {"with s-like spin": {"all_electron_a_in_HSE06_MHz": 640, "VASP's_error_percent": {"HSE06": -1, "r²SCAN": -5, "PBEsol": 0}}, "with pure p spin": {"all_electron_a_in_HSE06_MHz": -118, "VASP's_error_percent": {"HSE06": 4, "r²SCAN": 11, "PBEsol": -4}}, "VASP's_error_in_b_in_HSE06_percent": 0}}, "¹¹⁵In": {"I": "9/2", "γ/2π_MHz/T": 9.386, "Q_barn": 0.77, "natural_abundance_percent": 95.71, "tests_on_radicals": {"with s-like spin": {"all_electron_a_in_HSE06_MHz": 3007, "VASP's_error_percent": {"HSE06": -3, "r²SCAN": 0, "PBEsol": 1}}, "with pure p spin": {"all_electron_a_in_HSE06_MHz": -489, "VASP's_error_percent": {"HSE06": -3, "r²SCAN": 2, "PBEsol": -2}}, "VASP's_error_in_b_in_HSE06_percent": 0}}, "¹⁷O": {"I": "5/2", "γ/2π_MHz/T": -5.774, "Q_barn": -0.0256, "natural_abundance_percent": 0.038, "tests_on_radicals": {"with s-like spin": {"all_electron_a_in_HSE06_MHz": -275, "VASP's_error_percent": {"HSE06": 3, "r²SCAN": 15, "PBEsol": 6}}, "with pure p spin": {"all_electron_a_in_HSE06_MHz": -58.8, "VASP's_error_percent": {"HSE06": 5, "r²SCAN": 69, "PBEsol": 19}}, "VASP's_error_in_b_in_HSE06_percent": 2}}}, "about_the_shells": "No symmetry was imposed on the runs. The approximate point group has those of the crystal's operations that keep the nearby atoms within 0.07 Å (0.2 Å in a flexible network, if its bonds match), and the main spins and their couplings within 15%, in HSE06 or on a mesh if one was run. Spins and tensors are averaged over it, since the supercell and its k-point often have less symmetry than the defect. Where they split like nuclei by more than that, the group found is too low. A shell is the nuclei of one element that lie about as far from the defect's middle and whose principal values match within about 5% of the largest, by symmetry or by chance. Its values are their mean, and its place, neighbours and axis are those of one of them. Only the defect's own atoms, those with the most spin and the most strongly coupled are given, and none that lies nearly as close to the defect's image in the next cell. The values are for one frozen structure, whose spin can be gathered on fewer atoms than ESR finds. A real centre that hops or tunnels between like distortions shows their average, and one on another of the host's sites may differ.", "approximate_point_group": "C1", "shells": [{"nucleus": "⁹⁵Mo", "count": 1, "role": "the defect's own and the one with the most spin in HSE06", "place_Å": "-1.30 1.19 -0.11", "neighbours": "6 O at 1.81 to 2.24 Å", "spin_on_each_atom": {"HSE06": 0.823, "DD-PBE0": 0.819, "r²SCAN": 0.805, "PBEsol": 0.652, "PBEsol on the mesh": 0.58}, "spin_in_its_sphere_in_HSE06": {"s": 0.003, "d": 0.761, "f": 0.001}, "isotropic_a_MHz": {"HSE06": 94.9, "DD-PBE0": 96.9, "r²SCAN": 87.0, "PBEsol": 50.7, "PBEsol on the mesh": 45.1}, "core's_part_of_a_in_HSE06_MHz": 19.1, "axial_b_MHz": {"HSE06": 35.2, "DD-PBE0": 35.0, "r²SCAN": 32.0, "PBEsol": 28.0, "PBEsol on the mesh": 25.0}, "principal_values_in_HSE06_MHz": [165, 70.7, 48.8], "axis_of_b_in_HSE06": "0.74 0.00 -0.67", "quadrupole_coupling_eQVzz/h_MHz": {"HSE06": -2.1, "DD-PBE0": -2.1, "r²SCAN": -2.09, "PBEsol": -2.28, "PBEsol on the mesh": -2.31}, "η_in_HSE06": 0.65}, {"nucleus": "²⁷Al", "count": 1, "role": "the defect's own", "caution": "Some of these results are doubtful; see the notes after them.", "place_Å": "1.30 -1.19 0.11", "from_the_nearest_atom_with_the_most_spin_Å": 3.53, "neighbours": "5 O at 1.83 to 1.97 Å", "spin_on_each_atom": {"HSE06": 0.001, "DD-PBE0": 0.001, "r²SCAN": 0.001, "PBEsol": 0.001, "PBEsol on the mesh": 0.002}, "isotropic_a_MHz": {"HSE06": 3.88, "DD-PBE0": 3.92, "r²SCAN": 4.06, "PBEsol": 3.31, "PBEsol on the mesh": 8.45}, "axial_b_MHz": {"HSE06": 0.56, "DD-PBE0": 0.56, "r²SCAN": 0.55, "PBEsol": 0.46, "PBEsol on the mesh": 0.42}, "principal_values_in_HSE06_MHz": [4.99, 3.35, 3.29], "axis_of_b_in_HSE06": "0.82 -0.58 -0.05", "quadrupole_coupling_eQVzz/h_MHz": {"HSE06": 5.89, "DD-PBE0": 5.88, "r²SCAN": 5.57, "PBEsol": 5.71, "PBEsol on the mesh": 5.67}, "η_in_HSE06": 0.41, "notes_on_the_results": {"caution": ["Between the one k-point and the mesh, PBEsol differs by over a third in this shell's largest hyperfine coupling, so every method is rough there."]}}, {"nucleus": "¹¹⁵In", "count": 1, "place_Å": "1.21 1.43 2.08", "from_the_nearest_atom_with_the_most_spin_Å": 3.34, "neighbours": "6 O at 2.11 to 2.27 Å", "spin_on_each_atom": {"HSE06": 0.01, "DD-PBE0": 0.01, "r²SCAN": 0.012, "PBEsol": 0.018, "PBEsol on the mesh": 0.014}, "spin_in_its_sphere_in_HSE06": {"s": 0.008, "p": 0.004, "d": 0.001}, "isotropic_a_MHz": {"HSE06": 220, "DD-PBE0": 225, "r²SCAN": 302, "PBEsol": 453, "PBEsol on the mesh": 347}, "axial_b_MHz": {"HSE06": 4.51, "DD-PBE0": 4.58, "r²SCAN": 4.58, "PBEsol": 5.02, "PBEsol on the mesh": 4.22}, "principal_values_in_HSE06_MHz": [229, 215, 215], "axis_of_b_in_HSE06": "0.83 -0.09 0.55", "quadrupole_coupling_eQVzz/h_MHz": {"HSE06": 136, "DD-PBE0": 136, "r²SCAN": 129, "PBEsol": 132, "PBEsol on the mesh": 132}, "η_in_HSE06": 0.52}, {"nucleus": "¹¹⁵In", "count": 1, "place_Å": "-3.88 1.49 -2.27", "from_the_nearest_atom_with_the_most_spin_Å": 3.38, "neighbours": "6 O at 2.11 to 2.28 Å", "spin_on_each_atom": {"HSE06": 0.011, "DD-PBE0": 0.011, "r²SCAN": 0.013, "PBEsol": 0.019, "PBEsol on the mesh": 0.014}, "spin_in_its_sphere_in_HSE06": {"s": 0.008, "p": 0.005, "d": 0.001}, "isotropic_a_MHz": {"HSE06": 215, "DD-PBE0": 220, "r²SCAN": 298, "PBEsol": 481, "PBEsol on the mesh": 338}, "axial_b_MHz": {"HSE06": 5.26, "DD-PBE0": 5.34, "r²SCAN": 5.36, "PBEsol": 5.47, "PBEsol on the mesh": 4.92}, "principal_values_in_HSE06_MHz": [226, 210, 210], "axis_of_b_in_HSE06": "0.81 0.03 0.59", "quadrupole_coupling_eQVzz/h_MHz": {"HSE06": 140, "DD-PBE0": 139, "r²SCAN": 133, "PBEsol": 138, "PBEsol on the mesh": 139}, "η_in_HSE06": 0.67}, {"nucleus": "¹¹⁵In", "count": 1, "caution": "Some of these results are doubtful; see the notes after them.", "place_Å": "-3.87 -1.07 -0.11", "from_the_nearest_atom_with_the_most_spin_Å": 3.43, "neighbours": "6 O at 2.15 to 2.42 Å", "spin_on_each_atom": {"HSE06": 0.002, "DD-PBE0": 0.002, "r²SCAN": 0.002, "PBEsol": 0.002, "PBEsol on the mesh": 0.004}, "spin_in_its_sphere_in_HSE06": {"s": 0.002, "p": 0.001}, "isotropic_a_MHz": {"HSE06": 45.5, "DD-PBE0": 46.0, "r²SCAN": 55.6, "PBEsol": 38.5, "PBEsol on the mesh": 89.9}, "axial_b_MHz": {"HSE06": 0.91, "DD-PBE0": 0.92, "r²SCAN": 0.87, "PBEsol": 0.73, "PBEsol on the mesh": 0.72}, "principal_values_in_HSE06_MHz": [47.3, 44.6, 44.5], "axis_of_b_in_HSE06": "0.85 0.48 -0.21", "quadrupole_coupling_eQVzz/h_MHz": {"HSE06": 217, "DD-PBE0": 217, "r²SCAN": 206, "PBEsol": 208, "PBEsol on the mesh": 208}, "η_in_HSE06": 0.36, "notes_on_the_results": {"caution": ["Between the one k-point and the mesh, PBEsol differs by over a third in this shell's largest hyperfine coupling, so every method is rough there."]}}, {"nucleus": "¹¹⁵In", "count": 1, "caution": "Some of these results are doubtful; see the notes after them.", "place_Å": "-0.98 -1.05 -2.57", "from_the_nearest_atom_with_the_most_spin_Å": 3.35, "neighbours": "6 O at 2.12 to 2.38 Å", "spin_on_each_atom": {"HSE06": 0.002, "DD-PBE0": 0.002, "r²SCAN": 0.002, "PBEsol": 0.001, "PBEsol on the mesh": 0.003}, "spin_in_its_sphere_in_HSE06": {"s": 0.001}, "isotropic_a_MHz": {"HSE06": 36.3, "DD-PBE0": 36.6, "r²SCAN": 43.8, "PBEsol": 15.9, "PBEsol on the mesh": 82.4}, "axial_b_MHz": {"HSE06": 0.51, "DD-PBE0": 0.51, "r²SCAN": 0.46, "PBEsol": 0.49, "PBEsol on the mesh": 0.4}, "principal_values_in_HSE06_MHz": [37.3, 35.8, 35.8], "axis_of_b_in_HSE06": "-0.25 0.52 0.82", "quadrupole_coupling_eQVzz/h_MHz": {"HSE06": -137, "DD-PBE0": -137, "r²SCAN": -132, "PBEsol": -133, "PBEsol on the mesh": -132}, "η_in_HSE06": 0.69, "notes_on_the_results": {"caution": ["Between the one k-point and the mesh, PBEsol differs by over a third in this shell's largest hyperfine coupling, so every method is rough there."]}}, {"nucleus": "¹⁷O", "count": 1, "place_Å": "-0.29 2.54 0.86", "from_the_nearest_atom_with_the_most_spin_Å": 1.94, "neighbours": "1 Mo at 1.94 Å and 3 In at 2.23 to 2.35 Å", "spin_on_each_atom": {"HSE06": 0.052, "DD-PBE0": 0.053, "r²SCAN": 0.054, "PBEsol": 0.05, "PBEsol on the mesh": 0.044}, "spin_in_its_sphere_in_HSE06": {"p": 0.024}, "isotropic_a_MHz": {"HSE06": -2.79, "DD-PBE0": -2.75, "r²SCAN": -7.9, "PBEsol": -6.76, "PBEsol on the mesh": -5.82}, "core's_part_of_a_in_HSE06_MHz": 4.5, "axial_b_MHz": {"HSE06": -8.27, "DD-PBE0": -8.24, "r²SCAN": -7.81, "PBEsol": -6.98, "PBEsol on the mesh": -6.1}, "principal_values_in_HSE06_MHz": [-19.3, 6.5, 4.47], "axis_of_b_in_HSE06": "-0.49 0.62 -0.61", "quadrupole_coupling_eQVzz/h_MHz": {"HSE06": 1.92, "DD-PBE0": 1.9, "r²SCAN": 1.83, "PBEsol": 1.41, "PBEsol on the mesh": 1.28}, "η_in_HSE06": 0.14}, {"nucleus": "¹⁷O", "count": 1, "place_Å": "-2.37 2.57 -0.94", "from_the_nearest_atom_with_the_most_spin_Å": 1.94, "neighbours": "1 Mo at 1.94 Å and 3 In at 2.28 to 2.38 Å", "spin_on_each_atom": {"HSE06": 0.047, "DD-PBE0": 0.048, "r²SCAN": 0.049, "PBEsol": 0.045, "PBEsol on the mesh": 0.041}, "spin_in_its_sphere_in_HSE06": {"p": 0.02}, "isotropic_a_MHz": {"HSE06": -1.78, "DD-PBE0": -1.77, "r²SCAN": -6.58, "PBEsol": -5.66, "PBEsol on the mesh": -5.16}, "core's_part_of_a_in_HSE06_MHz": 3.77, "axial_b_MHz": {"HSE06": -7.61, "DD-PBE0": -7.58, "r²SCAN": -7.15, "PBEsol": -6.27, "PBEsol on the mesh": -5.73}, "principal_values_in_HSE06_MHz": [-17.0, 6.78, 4.88], "axis_of_b_in_HSE06": "0.54 0.65 0.54", "quadrupole_coupling_eQVzz/h_MHz": {"HSE06": 2.43, "DD-PBE0": 2.41, "r²SCAN": 2.34, "PBEsol": 1.9, "PBEsol on the mesh": 1.78}, "η_in_HSE06": 0.28}], "agreement_between_methods": {"about": "Each is against HSE06. The overlap is 1 − Σ|s − s′|/Σ(|s| + |s′|) over all atoms, and is 1 where their spins are the same. The counts and the mean are over the shells above that have a principal value of 5 MHz or more in HSE06, and the mean is of the changes' sizes, in the principal value whose axis lies nearest to that of HSE06's largest. DD-PBE0 has nearly HSE06's share of exact exchange in this host, so their agreement is little test.", "DD-PBE0": {"overlap_of_the_atoms'_spins": 1.0, "shells_with_the_same_sign_of_a": "7 of 7", "same_strongest_shell": true, "mean_change_in_the_largest_principal_value_percent": 1}, "r²SCAN": {"overlap_of_the_atoms'_spins": 0.98, "shells_with_the_same_sign_of_a": "7 of 7", "same_strongest_shell": true, "mean_change_in_the_largest_principal_value_percent": 24}, "PBEsol": {"overlap_of_the_atoms'_spins": 0.82, "shells_with_the_same_sign_of_a": "7 of 7", "same_strongest_shell": false, "mean_change_in_the_largest_principal_value_percent": 49}}, "host_crystal": {"space_group": "Ia-3", "primitive_cell_Å": ["5.0785 5.0785 5.0785", "5.0785 -5.0785 -5.0785", "-5.0785 5.0785 -5.0785"], "supercell_matrix": [[-1, 1, 0], [-1, -1, -2], [-1, -2, -1]], "nearest_image_Å": 14.4}, "run_times": ["a rough start in PBEsol or PBEsol+U, an HSE06 relaxation, and the couplings in HSE06 and then in the three other methods, and in PBEsol on a mesh, in VASP (160 atoms): 37,506 s on 32 vCPUs (AMD EPYC)."]}